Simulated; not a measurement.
{"property": "how strain changes a hop's barrier", "host": "bcc W", "formula": "W", "defect": "an interstitial C", "symbol": "C_i", "method": "Plane-wave PAW DFT, in a supercell of 128 sites with 4×4×4 k-points, Methfessel–Paxton smearing of 0.2 eV and the defect's own symmetry, at 0 K and without vibrations, dispersion or spin–orbit coupling. The starts are the lowest form and the highest saddle of the lowest path for long-range travel that a search with elastic bands had found in r²SCAN, without strain and with an older build. PBEsol relaxed the atoms to 0.005 eV/Å without strain, and to 0.01 at each strain of the series. The saddle, to twice those forces, came from a minimum-mode search on 2×2×2 k-points that tested its curvature and order once but not its ends, and was mostly followed by relaxations across that mode and our own Newton steps along it. r²SCAN and RPBE each moved the atoms again, without strain. Each method has its own lattice and elastic constants, and its cutoff's middle is 390 eV in PBEsol, 450 eV in r²SCAN and 390 eV in RPBE. Each relaxed cell was searched for lower electronic states of that symmetry. A strained one starts from the unstrained structure and magnetic order, so another form may come lower under strain. Dipoles come from the stress less the perfect supercell's, averaged over the defect's own symmetry.", "known_error": "This kind missed its check against measurements. The main methods missed five measured migration volumes, all small and four of them in metals, by 93% of their mean size on average, and one in its sign. PBEsol came within 15% on average of ten activation volumes of diffusion in Cu, Ag, Au and Al, but those are mostly the vacancy's formation. Five interstitials' anisotropies at rest in bcc metals came within 4% on average, though four were measured only as one range. No compound or saddle's anisotropy was checked. The k-mesh suits the barrier and the migration volume, in which its error mostly cancels, but is coarse for each state's own relaxation volume and dipole. ", "definitions": "Strain and stress are positive in tension. The conventional cell's a lies along x and its b in the plane of x and y, and tensors are listed as xx, yy, zz, yz, xz and xy. The elastic dipole is minus the formation energy's slope in the strain, with the atoms' chemical potentials fixed. The relaxation volume is that energy's slope in the pressure, where 1 Å³ is 6.24 meV/GPa. It's the crystal's change of volume at a fixed number of sites. An atom's listed neighbours are only its nearest, and may leave out bonds that are over about a tenth longer. The barrier is the saddle's energy over the lowest form's, which needn't lie beside it, and leaves out the defect's formation. The migration dipole is the saddle's less the mean over the lowest form's orientations, and a positive migration volume means that pressure raises the barrier. Under biaxial strain the crystal is a film on the named plane with a free face, and under uniaxial stress a bar along the named direction with free sides, both by linear elasticity. Slopes are for the printed orientation under each equivalent plane or direction. The series takes at each sign the one that lowers the energy most, as if the defect could turn, and does so for the form and the saddle separately, so it gives the easiest copy of this hop, which needn't be enough for long-range travel. The barrier's slopes hold only while a strain splits the lowest form's orientations by less than kT.", "notes": [], "host_crystal": {"space_group": "Im-3m", "a_b_c_Å": {"PBEsol": [3.154, 3.154, 3.154], "r²SCAN": [3.169, 3.169, 3.169], "RPBE": [3.197, 3.197, 3.197]}, "volume_per_atom_Å3": {"PBEsol": 15.69, "r²SCAN": 15.91, "RPBE": 16.34}, "bulk_modulus_GPa": {"PBEsol": 322, "r²SCAN": 319, "RPBE": 293}, "elastic_constants_in_PBEsol_GPa": {"C11": 549, "C12": 209, "C44": 149}}, "lowest_form": {"structure_in_PBEsol": {"point_group_within_0.04_Å": "4/mmm", "in_words": "One C lies between the sites, with 2 W at 1.93 Å and 4 W at 2.18 Å. The host's other largest moves are W by 0.35 Å and W by 0.35 Å.", "nearest_atoms_Å": ["C 0.00 0.00 0.00", "W 0.00 1.93 0.00", "W 0.00 -1.93 0.00", "W 1.54 0.00 1.54", "W -1.54 0.00 1.54", "W -1.54 0.00 -1.54", "W 1.54 0.00 -1.54"]}, "Bader_charges_and_volumes_in_PBEsol": "C -1.61 e and 8.5 Å³", "elastic_dipole_eV": {"PBEsol": [9.4, 30.0, 9.4, 0.0, 0.0, 0.0], "r²SCAN": [9.7, 30.0, 9.7, 0.0, 0.0, 0.0], "RPBE": [9.1, 28.0, 9.1, 0.0, 0.0, 0.0]}, "relaxation_volume_Å3": {"PBEsol": 8.1, "r²SCAN": 8.3, "RPBE": 8.4}}, "saddle": {"structure_in_PBEsol": {"point_group_within_0.04_Å": "-42m", "in_words": "One C lies between the sites, with 4 W at 1.98 Å.", "nearest_atoms_Å": ["C 0.00 0.00 0.00", "W -0.80 0.00 1.81", "W -0.80 0.00 -1.81", "W 0.80 1.81 0.00", "W 0.80 -1.81 0.00"]}, "Bader_charges_and_volumes_in_PBEsol": "C -1.41 e and 8.7 Å³", "elastic_dipole_eV": {"PBEsol": [8.2, 24.0, 24.0, 0.0, 0.0, 0.0], "r²SCAN": [8.5, 24.3, 24.3, 0.0, 0.0, 0.0], "RPBE": [8.2, 22.9, 22.9, 0.0, 0.0, 0.0]}, "relaxation_volume_Å3": {"PBEsol": 9.3, "r²SCAN": 9.6, "RPBE": 9.9}}, "hop": {"largest_moves_between_its_ends": "C by (-1.6, 0.0, 0.0) Å", "barrier_eV": {"PBEsol": 1.59, "r²SCAN": 1.63, "RPBE": 1.5}, "migration_dipole_eV": {"PBEsol": [-8.1, 7.7, 7.7, 0.0, 0.0, 0.0], "r²SCAN": [-8.0, 7.8, 7.8, 0.0, 0.0, 0.0], "RPBE": [-7.2, 7.5, 7.5, 0.0, 0.0, 0.0]}, "migration_volume_Å3": {"PBEsol": 1.2, "r²SCAN": 1.3, "RPBE": 1.4}, "slopes_of_the_barrier": {"meV_per_%_of_biaxial_strain": {"(1 1 0), (1 -1 0), (1 0 -1), (1 0 1)": {"PBEsol": -77, "r²SCAN": -78, "RPBE": -76}, "(0 1 -1), (0 1 1)": {"PBEsol": 68, "r²SCAN": 65, "RPBE": 58}}, "meV_per_%_of_strain_under_uniaxial_stress": {"[1 0 0]": {"PBEsol": 124, "r²SCAN": 121, "RPBE": 113}, "[0 1 0], [0 0 1]": {"PBEsol": -78, "r²SCAN": -79, "RPBE": -74}}}, "classical_rates_with_an_assumed_prefactor_of_1e13_per_s": {"at_400_°C": {"log10_of_hops_per_s": {"PBEsol": 1.1, "r²SCAN": 0.8, "RPBE": 1.8}, "factor_at_1_GPa_of_pressure": {"PBEsol": 0.88, "r²SCAN": 0.87, "RPBE": 0.86}, "range_of_the_methods_in_decades": 1.0}}}, "agreement_of_the_methods": "Each of the defect's volumes and slopes has 3 methods. Of the 7 that aren't close to zero, they agree on every sign, and their range is a median 6% of the largest size.", "series_in_PBEsol": {"hydrostatic_pressure": {"volume_change_%": [-1.5, 0.0, 1.5], "pressure_GPa": [5.0, 0.0, -4.67], "lowest_form": {"mean_distance_from_C_to_its_2_nearest_W_Å": [1.921, 1.929, 1.937]}, "saddle": {"mean_distance_from_C_to_its_4_nearest_W_Å": [1.971, 1.979, 1.987]}, "barrier_eV": [1.623, 1.587, 1.549]}, "biaxial_strain_on_(1 1 0)_unless_another_is_named": {"strain_%": [-2.0, -1.0, 0.0, 1.0, 2.0], "stress_GPa": [-12.59, -5.97, 0.0, 5.35, 10.14], "volume_change_per_unit_strain": 1.17, "lowest_form": {"plane": ["(1 1 0)", "(1 1 0)", null, "(1 0 -1)", "(1 0 -1)"], "mean_distance_from_C_to_its_2_nearest_W_Å": [1.925, 1.926, 1.929, 1.941, 1.954]}, "saddle": {"plane": ["(0 1 -1)", "(0 1 -1)", null, "(1 1 0)", "(1 1 0)"], "mean_distance_from_C_to_its_4_nearest_W_Å": [1.975, 1.976, 1.979, 1.988, 1.998]}, "barrier_eV": [1.548, 1.573, 1.587, 1.612, 1.603]}, "uniaxial_stress_along_[1 0 0]_unless_another_is_named": {"strain_%": [-1.0, 0.0, 1.0], "stress_GPa": [-4.45, 0.0, 4.21], "volume_change_per_unit_strain": 0.45, "lowest_form": {"direction": ["[1 0 0]", null, "[0 1 0]"], "mean_distance_from_C_to_its_2_nearest_W_Å": [1.931, 1.929, 1.94]}, "saddle": {"direction": ["[1 0 0]", null, "[0 1 0]"], "mean_distance_from_C_to_its_4_nearest_W_Å": [1.981, 1.979, 1.984]}, "barrier_eV": [1.545, 1.587, 1.681]}}, "run_times": ["PBEsol relaxation and search for lower states of the perfect supercell, in the DFT code (128 atoms): 61 s on 32 vCPUs (AMD EPYC).", "PBEsol relaxation and search for lower states, in the DFT code (129 atoms): 232 s on 32 vCPUs (AMD EPYC).", "PBEsol relaxations and searches for lower states under strain of the perfect supercell, in the DFT code, 6 runs (128 atoms): 158 to 824 s each on 32 vCPUs (AMD EPYC, Intel Xeon).", "PBEsol relaxations and searches for lower states under strain, in the DFT code, 3 runs (129 atoms): 710 to 1,325 s each on 32 vCPUs (AMD EPYC, Intel Xeon).", "PBEsol saddle search, in the DFT code (129 atoms): 635 s on 32 vCPUs (AMD EPYC).", "PBEsol saddle search and search for lower states, in the DFT code (129 atoms): 532 s on 32 vCPUs (Intel Xeon).", "PBEsol saddle searches and searches for lower states under strain, in the DFT code, 3 runs (129 atoms): 731 to 1,662 s each on 32 vCPUs (AMD EPYC, Intel Xeon).", "r²SCAN relaxation and search for lower states of the perfect supercell, in the DFT code (128 atoms): 78 s on 32 vCPUs (AMD EPYC).", "r²SCAN relaxation and search for lower states, in the DFT code (129 atoms): 947 s on 32 vCPUs (Intel Xeon).", "r²SCAN saddle search and search for lower states, in the DFT code (129 atoms): 590 s on 32 vCPUs (AMD EPYC).", "RPBE relaxation and search for lower states of the perfect supercell, in the DFT code (128 atoms): 65 s on 32 vCPUs (AMD EPYC).", "RPBE relaxation and search for lower states, in the DFT code (129 atoms): 238 s on 32 vCPUs (AMD EPYC).", "RPBE saddle search and search for lower states, in the DFT code (129 atoms): 273 s on 32 vCPUs (AMD EPYC)."]}